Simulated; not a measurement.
{"formula": "Mg6Pd2Ga", "space_group": "Immm", "property": "plasma frequency and Fermi velocity", "method": {"name": "r²SCAN", "program": "The DFT code and BoltzTraP2 26.3.1", "known_error": "In our tests on 28 metals, its plasma frequencies missed the measured ones by 13% in the median and were mostly too high, most of all in the magnets Fe and FeSn, at 1.7 and 2.6 times the measured."}, "notes": ["BoltzTraP2 interpolated the bands from 4938 irreducible k-points. The sums over the Fermi surface are at 300 K, without spin–orbit coupling. The plasma frequency is Drude's, unscreened. All electrons are taken to have one mean free path λ, which isn't calculated. Correlations that make electrons heavier are left out."], "values": {"plasma_frequency_eV": 4.45, "rms_fermi_velocity_1e5_m_per_s": 6.67, "resistivity_times_mean_free_path_1e-16_ohm_m2": 17.9, "lowest_plasma_frequency_eV": 4.18, "highest_plasma_frequency_eV": 4.65, "resistivity_times_mean_free_path_along_best_axis_1e-16_ohm_m2": 15.9, "resistivity_times_mean_free_path_along_worst_axis_1e-16_ohm_m2": 20.4}, "structure": {"cell": {"a": 8.319, "b": 8.706, "c": 9.599}, "sites": [["Mg", "8l", 0, 0.1998, 0.1592], ["Mg", "8m", 0.3049, 0, 0.2492], ["Mg", "8n", 0.3156, 0.2933, 0], ["Pd", "4e", 0.1813, 0, 0], ["Pd", "4i", 0, 0, 0.3575], ["Ga", "2b", 0, 0.5, 0.5], ["Ga", "2d", 0.5, 0, 0.5]], "relaxed_in": "r²SCAN", "starting_structure": "a calculated one from the Alexandria database"}, "ground_state": {"method": "r²SCAN", "program": "dft", "energy_above_hull_meV_per_atom": 39, "magnetic_order": "none"}, "notes_on_the_results": {"notes": ["The plasma frequency is 4.65 eV along b, 4.52 along c and 4.18 along a, with a root mean square of 4.45. On their own k-mesh, these sums have 0.33 states per eV and atom at the Fermi level.", "The resistivity times λ is 15.9 × 10⁻¹⁶ Ω m² along b, 18.2 along c and 20.4 along a, with a harmonic mean of 17.9."]}, "run_times": {"this_property": ["r²SCAN single point with band energies, 16 runs (18 atoms, 5×5×5 k-mesh): from 8 s (bands at 46 k-points) to 85 s (bands at 987 k-points) on 16 vCPUs, summing to 10 min.", "BoltzTraP2, band interpolation and Boltzmann transport, 5 runs (18 atoms, 7 bands): from 5 s (46 irreducible k-points) to 22 s (1,879 irreducible k-points) on 4 vCPUs (Intel Xeon), summing to 50 s.", "BoltzTraP2, band interpolation and Boltzmann transport (18 atoms, 7 bands, 4,938 irreducible k-points): 74 s on 32 vCPUs (Intel Xeon).", "Together these used 3.4 vCPU-hours."]}}